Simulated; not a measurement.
{"material": "amorphous SiO₂/largely crystalline HfO₂ with an oxide layer of 75% Ga and 25% Al", "family": "dipole layers between amorphous silica and largely crystalline hafnia", "design": {"dopant": "Al", "codopant": "Ga", "share": 75}, "added_cations_1e14_per_cm2": {"Al": 1.81, "Ga": 5.44}, "method": "Learned potentials made this structure. NEP89 quenched the two films, and PET-MAD relaxed them, and then, with every mass set to 25 u, melted the middle of the stack at 5000 K, held it at 3200 K for 4.5 ps, cooled it to 1400 K in 9 ps and then to 100 K, and relaxed it. r²SCAN at 500 eV (PAW, Γ point, dipole correction) then relaxed it for up to 12 steps, towards 0.12 eV/Å. Atoms tagged 0 stayed where the potentials put them, and those tagged 2 moved as one body. The undoped stacks' and crystalline oxides' values were calculated beforehand in the DFT code, with the same PAW files. A threshold shift is the vacuum step of a blank, which is the same stack with a layer of HfO₂, less this stack's.", "check_against_measurements": "This method missed its check: for six elements, differences between mean shifts were 0.32 V off, where 0.25 was allowed and predicting no change gives 0.44. That supports a large change's direction, and not its size. The other quantities are unchecked. Measured with Al alone, in other stacks: +40 mV for each 10¹⁴/cm² (Suarez-Segovia et al., IEEE Electron Device Letters), and +0.12 V for 0.56 nm of its oxide (Zheng et al., IEEE Transactions on Electron Devices, 2022). No measured shift was compared for Ga.", "limits": "There is no silicon channel, gate metal or fixed charge, and the layer was put at the interface by hand. The potentials have no explicit long-range electrostatics. PET-MAD's energies favour large dipoles more than r²SCAN's do, so it probably exaggerates differences between layers. The slab's free faces can set its gap. The melt's height is fixed by an assumed volume for each oxide, which the added thickness mostly repeats.", "note": "This is one small glass. Its step scatters from glass to glass by 0.6 to 1.2 V, depending on the layer, so only the mean of many is a prediction. A state's shares are as the DFT code divides it among the atoms, and another division would give other shares.", "zero_of_the_shifts": "The blank only adds HfO₂ to HfO₂, which should shift nothing, yet its vacuum step lies 0.26 ± 0.05 V from that of the stack with no layer, for an unknown cause. So the zero of these shifts is unsure by about that much, and those from the blank were mostly more negative than the measured ones.", "threshold_shift_of_all_cells_V": {"mean": 0.098, "standard_error": 0.073, "cells": 128, "mean_from_the_stack_with_no_layer": 0.363}, "r2SCAN": {"vacuum_step_hafnia_less_silica_eV": -1.892, "slab_gap_eV": 4.12, "highest_filled_state_shares": {"O": 0.95, "Si": 0.02, "Hf": 0.01, "Ga": 0.01, "Al": 0.01}, "lowest_empty_state_shares": {"O": 0.41, "Si": 0.0, "Hf": 0.58, "Ga": 0.01, "Al": 0.0}, "threshold_shift_V": 0.265, "largest_force_left_eV_per_angstrom": 0.111, "dopants": {"Al": {"effective_coordination_number": 4.03, "oxygen_bond_angstrom": 1.78, "share_of_its_oxygens_on_Si": 0.89, "share_of_its_oxygens_on_Hf": 0.11}, "Ga": {"effective_coordination_number": 4.47, "oxygen_bond_angstrom": 1.898, "share_of_its_oxygens_on_Si": 0.42, "share_of_its_oxygens_on_Hf": 0.67}}, "Si_O_Si_bridges": 40, "oxygens_on_one_Si": 16, "O_O_bonds": 0}, "structure_from_the_learned_potentials": {"cell_angstrom": [10.5, 10.5, 29.0], "elements": "O O O Si O Si Si Si O O O O O O Si O Si Si O O O O O O Si O Si O O Si Si Si O Si O O O Si Si O O O O O O O O Si O O O Si O Si O O O O O O Si O Si O Si O Si O Si O Si O O O O O O O Hf O O O O O O Hf Hf Hf O Hf O Hf O O Hf O O O O O O O O O O Hf O O Hf O O O O Hf O Hf Hf O O O O Hf O Hf O O Hf O O O Hf Hf O O Hf Hf Hf Hf O Hf Hf O O Hf O O O O Ga Al Ga O Ga O O Al O O Ga O Ga Ga O O", "tags": "10100011111111100111100011000101010111110011101110101110000000100111000011211211212212221111122212121121122211221111222221211221111121222221222111111111111111111111", "positions_angstrom": [[0.858, 8.693, 14.604], [4.009, 0.845, 6.001], [1.954, 2.715, 12.526], [4.506, 9.771, 6.116], [3.148, 3.468, 6.468], [2.521, 4.906, 7.065], [3.278, 5.069, 10.06], [9.296, 2.978, 9.524], [10.394, 4.099, 13.058], [1.038, 7.978, 10.239], [9.795, 1.708, 12.45], [7.722, 0.503, 11.362], [1.842, 5.461, 10.626], [7.23, 6.315, 10.773], [8.236, 1.926, 11.957], [4.399, 2.02, 8.361], [7.486, 9.611, 6.307], [4.957, 2.976, 9.606], [1.719, 3.204, 15.088], [4.118, 9.527, 14.424], [5.45, 0.063, 12.532], [7.993, 0.663, 6.166], [10.472, 0.589, 6.55], [8.596, 8.468, 5.893], [5.623, 10.001, 14.072], [5.862, 4.403, 9.35], [9.773, 7.464, 6.449], [3.448, 8.718, 5.405], [9.188, 4.302, 8.578], [2.837, 3.337, 13.763], [3.411, 1.947, 7.063], [8.584, 7.102, 11.28], [0.634, 7.739, 5.559], [0.373, 2.909, 12.066], [2.069, 1.305, 7.722], [9.665, 3.892, 16.068], [8.581, 7.474, 12.834], [6.12, 0.428, 11.116], [0.909, 6.65, 11.173], [8.214, 2.984, 10.708], [2.666, 6.396, 6.357], [0.243, 10.16, 8.946], [8.952, 8.402, 10.294], [3.633, 3.525, 10.385], [9.883, 6.128, 11.061], [9.349, 5.873, 6.376], [5.761, 9.806, 10.037], [1.317, 7.163, 14.244], [0.515, 6.013, 14.989], [8.902, 1.745, 8.444], [5.654, 1.893, 10.575], [9.834, 4.478, 7.09], [4.435, 6.006, 10.723], [6.632, 4.837, 16.001], [0.213, 2.985, 10.408], [1.863, 9.152, 7.245], [10.144, 7.732, 8.026], [6.03, 9.548, 5.534], [9.42, 3.087, 6.284], [0.948, 4.583, 7.238], [9.185, 1.55, 6.844], [3.348, 5.159, 8.422], [5.868, 6.025, 9.927], [7.209, 9.273, 7.87], [2.166, 7.961, 6.13], [7.231, 2.465, 13.062], [10.304, 8.622, 9.386], [7.332, 4.776, 17.475], [1.078, 0.036, 7.606], [4.611, 9.432, 7.714], [5.838, 8.989, 8.668], [5.655, 7.423, 9.056], [3.387, 0.764, 16.356], [8.442, 9.328, 18.42], [1.584, 4.303, 23.543], [5.65, 0.881, 19.923], [8.561, 6.64, 18.628], [4.022, 0.794, 23.593], [9.558, 0.659, 18.353], [8.23, 4.318, 19.812], [1.619, 2.556, 21.586], [6.916, 3.284, 15.445], [1.582, 0.803, 23.539], [6.835, 7.797, 23.544], [0.435, 0.68, 19.924], [5.46, 4.297, 22.07], [0.212, 4.3, 22.068], [8.128, 6.046, 23.168], [0.403, 4.254, 19.654], [7.084, 2.628, 19.478], [1.106, 0.414, 15.41], [1.67, 6.056, 19.328], [3.06, 5.934, 17.537], [4.025, 4.296, 23.594], [5.46, 0.795, 22.071], [9.273, 0.799, 23.595], [5.945, 7.867, 19.926], [1.621, 9.548, 21.585], [8.568, 2.536, 17.991], [9.276, 4.298, 23.593], [0.658, 2.034, 17.799], [0.498, 7.81, 19.911], [9.592, 2.551, 21.778], [2.91, 0.701, 19.347], [0.302, 6.19, 17.827], [8.126, 9.546, 23.169], [9.596, 9.551, 21.78], [4.343, 2.546, 21.78], [6.871, 9.733, 19.527], [4.969, 4.777, 16.125], [6.87, 6.048, 21.584], [9.594, 6.048, 21.774], [2.927, 4.385, 19.675], [4.391, 4.331, 18.251], [5.426, 6.18, 18.199], [9.404, 4.686, 18.124], [8.125, 2.548, 23.17], [4.345, 9.545, 21.777], [6.871, 9.542, 21.586], [6.835, 4.3, 23.54], [1.584, 7.796, 23.537], [4.42, 0.959, 18.04], [1.621, 6.044, 21.581], [2.612, 9.478, 15.571], [3.084, 2.794, 17.772], [4.345, 6.046, 21.777], [0.209, 0.801, 22.07], [2.862, 8.926, 17.541], [0.311, 9.476, 17.732], [5.658, 4.259, 19.925], [1.681, 9.415, 19.365], [1.796, 2.559, 19.417], [9.276, 7.796, 23.59], [8.146, 0.884, 19.793], [0.212, 7.797, 22.065], [5.463, 7.795, 22.07], [2.876, 6.045, 23.166], [2.875, 2.547, 23.169], [4.025, 7.795, 23.594], [6.949, 5.937, 19.488], [2.876, 9.544, 23.168], [6.868, 2.546, 21.587], [6.832, 0.796, 23.54], [4.379, 7.842, 18.371], [2.779, 7.325, 15.06], [5.417, 9.613, 18.035], [5.634, 2.577, 17.989], [9.076, 8.256, 15.901], [9.6, 7.898, 17.745], [5.948, 2.296, 14.207], [10.105, 9.802, 15.573], [9.024, 0.713, 16.228], [7.896, 7.58, 14.508], [4.26, 2.656, 13.959], [6.615, 8.795, 14.297], [0.242, 4.338, 14.729], [3.003, 4.946, 13.949], [1.399, 7.043, 12.656], [8.468, 2.457, 16.086], [6.056, 0.761, 14.997], [1.838, 1.858, 16.357], [3.399, 5.684, 15.592], [3.024, 7.718, 19.763], [7.184, 5.999, 15.097]]}, "structure_after_r2SCAN": {"cell_angstrom": [10.5, 10.5, 29.0], "elements": "O O O Si O Si Si Si O O O O O O Si O Si Si O O O O O O Si O Si O O Si Si Si O Si O O O Si Si O O O O O O O O Si O O O Si O Si O O O O O O Si O Si O Si O Si O Si O Si O O O O O O O Hf O O O O O O Hf Hf Hf O Hf O Hf O O Hf O O O O O O O O O O Hf O O Hf O O O O Hf O Hf Hf O O O O Hf O Hf O O Hf O O O Hf Hf O O Hf Hf Hf Hf O Hf Hf O O Hf O O O O Ga Al Ga O Ga O O Al O O Ga O Ga Ga O O", "tags": "10100011111111100111100011000101010111110011101110101110000000100111000011211211212212221111122212121121122211221111222221211221111121222221222111111111111111111111", "positions_angstrom": [[0.497, 8.65, 14.341], [4.009, 0.845, 6.001], [1.968, 2.6, 12.27], [4.506, 9.771, 6.116], [3.148, 3.468, 6.468], [2.521, 4.906, 7.065], [3.283, 5.051, 10.049], [9.285, 2.962, 9.497], [10.299, 3.948, 12.733], [1.066, 7.93, 10.104], [9.986, 1.457, 12.243], [7.738, 0.415, 11.288], [1.812, 5.381, 10.554], [7.219, 6.287, 10.716], [8.414, 1.727, 11.952], [4.399, 2.02, 8.361], [7.486, 9.611, 6.307], [4.988, 3.011, 9.542], [1.579, 3.26, 14.765], [3.769, 9.594, 13.909], [5.479, 0.455, 12.516], [7.993, 0.663, 6.166], [10.472, 0.589, 6.55], [8.596, 8.468, 5.893], [5.327, 9.982, 13.899], [5.873, 4.432, 9.269], [9.773, 7.464, 6.449], [3.448, 8.718, 5.405], [9.188, 4.302, 8.578], [2.77, 3.34, 13.476], [3.411, 1.947, 7.063], [8.565, 7.084, 11.195], [0.634, 7.739, 5.559], [0.419, 2.761, 11.831], [2.069, 1.305, 7.722], [9.323, 3.839, 15.59], [8.52, 7.434, 12.751], [6.147, 0.494, 11.019], [0.871, 6.598, 11.003], [8.309, 2.899, 10.798], [2.666, 6.396, 6.357], [0.243, 10.16, 8.946], [8.959, 8.416, 10.272], [3.694, 3.523, 10.382], [9.841, 6.1, 10.921], [9.349, 5.873, 6.376], [5.709, 9.807, 10.055], [1.062, 7.17, 14.014], [0.397, 5.922, 14.718], [8.902, 1.745, 8.444], [5.801, 1.97, 10.466], [9.834, 4.478, 7.09], [4.434, 5.993, 10.707], [6.17, 4.772, 15.611], [0.266, 2.885, 10.202], [1.863, 9.152, 7.245], [10.144, 7.732, 8.026], [6.03, 9.548, 5.534], [9.42, 3.087, 6.284], [0.948, 4.583, 7.238], [9.185, 1.55, 6.844], [3.348, 5.159, 8.422], [5.854, 6.023, 9.893], [7.209, 9.273, 7.87], [2.166, 7.961, 6.13], [7.591, 2.068, 13.326], [10.305, 8.632, 9.359], [6.847, 4.744, 17.096], [1.078, 0.036, 7.606], [4.611, 9.432, 7.714], [5.838, 8.989, 8.668], [5.655, 7.423, 9.056], [3.008, 0.804, 15.877], [8.029, 9.315, 18.078], [1.048, 4.304, 23.069], [5.144, 0.86, 19.461], [8.093, 6.6, 18.21], [3.487, 0.795, 23.119], [9.063, 0.7, 17.89], [7.752, 4.298, 19.38], [1.084, 2.558, 21.112], [6.498, 3.265, 15.059], [1.047, 0.804, 23.066], [6.3, 7.799, 23.07], [-0.065, 0.708, 19.469], [4.925, 4.298, 21.596], [-0.323, 4.301, 21.594], [7.593, 6.047, 22.694], [-0.098, 4.223, 19.216], [6.621, 2.645, 18.978], [0.714, 0.431, 14.974], [1.194, 6.028, 18.865], [2.575, 5.922, 17.138], [3.49, 4.297, 23.12], [4.925, 0.796, 21.597], [8.738, 0.8, 23.122], [5.427, 7.87, 19.47], [1.086, 9.549, 21.112], [8.109, 2.538, 17.472], [8.741, 4.299, 23.119], [0.207, 2.038, 17.343], [-0.055, 7.836, 19.378], [9.056, 2.552, 21.304], [2.434, 0.691, 18.91], [-0.165, 6.121, 17.396], [7.591, 9.547, 22.695], [9.061, 9.552, 21.306], [3.808, 2.547, 21.306], [6.388, 9.726, 19.063], [4.519, 4.728, 15.774], [6.335, 6.05, 21.11], [9.059, 6.05, 21.3], [2.43, 4.376, 19.258], [3.908, 4.313, 17.835], [4.94, 6.188, 17.753], [8.929, 4.617, 17.677], [7.59, 2.549, 22.696], [3.81, 9.546, 21.304], [6.336, 9.544, 21.113], [6.3, 4.301, 23.066], [1.049, 7.798, 23.063], [3.98, 0.945, 17.601], [1.086, 6.046, 21.107], [2.269, 9.553, 15.118], [2.63, 2.759, 17.386], [3.81, 6.047, 21.303], [-0.326, 0.803, 21.596], [2.417, 9.02, 17.109], [-0.13, 9.53, 17.278], [5.168, 4.261, 19.472], [1.215, 9.452, 18.894], [1.308, 2.543, 18.978], [8.741, 7.797, 23.116], [7.631, 0.907, 19.315], [-0.323, 7.798, 21.591], [4.928, 7.796, 21.596], [2.341, 6.046, 22.692], [2.34, 2.549, 22.695], [3.49, 7.796, 23.12], [6.468, 5.93, 19.025], [2.341, 9.546, 22.694], [6.333, 2.548, 21.113], [6.297, 0.798, 23.066], [3.891, 7.838, 17.929], [2.536, 7.395, 14.782], [4.969, 9.586, 17.565], [5.151, 2.573, 17.545], [8.7, 8.199, 15.631], [9.205, 7.884, 17.493], [5.78, 2.041, 13.888], [9.755, 9.746, 15.293], [8.636, 0.663, 15.798], [7.558, 7.527, 14.282], [4.187, 2.667, 13.644], [6.256, 8.716, 13.925], [0.046, 4.279, 14.394], [2.867, 4.951, 13.536], [1.302, 7.066, 12.463], [8.147, 2.395, 15.378], [5.698, 0.647, 14.969], [1.432, 1.85, 15.948], [3.025, 5.685, 15.209], [2.505, 7.737, 19.304], [6.712, 5.971, 14.74]]}, "run_times": ["melt and quench of 2 cells with the learned potential PET-MAD, 64 runs (164 atoms): 2,758 to 4,999 s each on 4 vCPUs (AMD EPYC, Intel Xeon).", "r²SCAN relaxation, 128 runs (164 atoms): 114 to 558 s each on 16 vCPUs (AMD EPYC, Intel Xeon).", "HSE06 single point, 4 runs (164 atoms): 427 to 525 s each on 16 vCPUs (AMD EPYC)."]}